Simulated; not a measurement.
{"formula": "TiFe", "space_group": "Pm-3m", "property": "sound speeds, the Debye temperature, and rough estimates of the thermal conductivity", "method": {"name": "Christoffel's equation for sound, starting from the crystal as relaxed in BLYP", "program": "dft", "run_in": "BLYP", "by_quantity": ["Debye temperature, longitudinal speed of sound, transverse speed of sound: BLYP, from the elastic constants"], "in_general": "The elastic constants, from strained cells in the ground state's own method, give the speeds and the Debye temperature. Cahill's model gives the conductivity of a glass, and Slack's formula a rough one for the crystal, with no scattering calculated and the anharmonicity guessed from Poisson's ratio. In our test on 51 measured crystals, with r²SCAN's elastic constants, Slack's was typically off by a factor of 2.6, either way. The ground state's own program gives the stresses. Our own scripts fit the elastic constants to them, and apply the published formulas."}, "values": {"longitudinal_sound_speed_of_a_polycrystal_in_km/s": 6.71, "shear_sound_speed_of_a_polycrystal_in_km/s": 3.61, "Debye_mean_of_the_sound_speeds_in_km/s": 3.98, "highest_sound_speed_in_any_direction_in_km/s": 7.37, "lowest_sound_speed_in_any_direction_in_km/s": 3.12, "acoustic_impedance_of_a_polycrystal_in_MRayl": 43.4, "Debye_temperature_from_the_elastic_constants_in_K": 500, "least_lattice_thermal_conductivity_at_300_K_by_Cahill's_model_in_W/(m_K)": 1.14, "lattice_thermal_conductivity_at_300_K_by_Slack's_formula_in_W/(m_K)": null}, "structure": {"cell": {"a": 2.985}, "sites": [["Ti", "1a", 0, 0, 0], ["Fe", "1b", 0.5, 0.5, 0.5]], "relaxed_in": "BLYP", "starting_structure": "a measured one from the Crystallography Open Database"}, "notes_on_the_results": {"notes": ["Sound, from the elastic constants by the DFT code's BLYP: in a polycrystal 6.71 km/s lengthwise and 3.61 in shear, from a bulk modulus of 179 GPa, a shear modulus of 84.3 GPa and a density of 6.47 g/cm³. Its acoustic impedance is 43.4 MRayl.", "The three waves' speeds in km/s are 7.37, 3.12 and 3.12 along a. Over all directions they range from 3.12 to 7.37.", "Debye temperature: 500 K, from a mean speed of 3.98 km/s, which is over the single crystal's directions and weights the slowest waves most.", "Cahill's model gives 1.14 W/(m K) at 300 K for the conductivity that its lattice would have as a glass, which is roughly the least that it could have.", "In BLYP it is a metal, whose electrons carry and scatter heat, so Slack's estimate is left out."]}, "run_times": {"this_calculation": ["BLYP relaxation in a fixed cell for the elastic constants, 2 runs (2 atoms, 27×27×27 k-mesh, 1 step): 5 to 37 s each on 16 vCPUs."]}}